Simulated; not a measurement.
{"formula": "Ag4CdGe2S7", "space_group": "Cc", "property": "lattice thermal conductivity", "of": {"temperature_K": 600}, "method": {"name": "the phonons' Boltzmann equation with three-phonon, four-phonon and isotope scattering, and wave-like tunnelling between branches, on forces from r²SCAN", "program": "The DFT code, phono3py 4.13 and FourPhonon 1.3, with our own scripts for the force constants", "known_error": "In our tests near 300 K, some in PBEsol, crystals that were too anharmonic for this method or had imaginary modes came out at 0.3 to 4 times the measured value."}, "notes": ["The crystal is taken as perfectly ordered, and any mixing of its elements on one kind of site, as in a solid solution, would usually lower the conductivity, and greatly if their masses differ widely.", "An element's sites are numbered in the order in which the structure lists them.", "Wavevectors q are in the reciprocal axes of the conventional cell.", "The remaining notes are on the crystal's structure and ground state.", "r²SCAN puts Cu's and Ag's filled d levels too high, so such a compound's gap is typically 0.6 to 1.1 eV too narrow, and can close."], "caution": "Some of these results are doubtful; see the notes after them.", "values": {"conductivity_W_per_m_K": null}, "structure": {"cell": {"a": 17.568, "b": 6.834, "c": 10.588, "beta": 93.36}, "sites": [["Ag", "4a", 0, 0.1178, 0], ["Ag", "4a", 0.0683, 0.2998, 0.3547], ["Ag", "4a", 0.2182, 0.3148, 0.0744], ["Ag", "4a", 0.2752, 0.1703, 0.4543], ["Cd", "4a", 0.4275, 0.1697, 0.1657], ["Ge", "4a", 0.138, 0.1799, 0.711], ["Ge", "4a", 0.349, 0.3279, 0.7849], ["S", "4a", 0.046, 0.3245, 0.8143], ["S", "4a", 0.1098, 0.1252, 0.1656], ["S", "4a", 0.1636, 0.3421, 0.5412], ["S", "4a", 0.2445, 0.1722, 0.8571], ["S", "4a", 0.3185, 0.3591, 0.2557], ["S", "4a", 0.3895, 0.1852, 0.6127], ["S", "4a", 0.4398, 0.2917, 0.9379]], "relaxed_in": "r²SCAN", "starting_structure": "a calculated one from the Materials Project"}, "ground_state": {"method": "r²SCAN", "program": "dft", "energy_above_hull_meV_per_atom": 4, "magnetic_order": "none"}, "notes_on_the_results": {"notes": ["The conductivity isn't settled, since in displacements as large as thermal motion's at 600 K the cubic forces are 31.6% of the harmonic ones, and we trust force constants of the lattice at rest only up to 30%. The fitted force constants give no imaginary phonon.", "Its phonons' widths are on average 25.5% of their frequencies, counting none as over 100%, where we trust this perturbation theory only up to 8%. Without four-phonon scattering, whose calculated rates are unsure once they are so high, the mean width would be 12.3%. The solution itself came to 0.29 W/(m K), as a mean over directions. That and the figures below may be far off, and count as no values. In our tests, crystals that were too anharmonic mostly came out at 0.4 to 0.9 times their measured conductivities, but CuI at 4 times. The force constants were fitted to the forces in 142 randomly displaced supercells, with Born charges found by perturbation theory with r²SCAN.", "By direction, the solution came to 0.30 W/(m K) along a, 0.27 along b and 0.29 along c, and its principal values are 0.27, 0.28 and 0.32. The lowest lies along b.", "The heat capacity is 1.79 MJ/(m³ K). In displacements as large as classical thermal motion's, the cubic forces are 32% of the harmonic ones. The strongest bonds set that figure, which says little of a loosely held atom. Over all the modes, most of which carry little heat, the phonons' widths are on average 25.5% of their frequencies, and would be 12.3% without four-phonon scattering. Four-phonon collisions make 42% of the scattering of those that carry the heat.", "Half of the heat is carried by phonons below 15 cm⁻¹, and nine tenths below 122, in a spectrum that reaches 423 and whose widest gap runs from 305 to 333. Half is carried by free paths of over 5.1 nm, in modes that hold 0.12% of the heat capacity. Half is carried by phonons that are faster than 1.5 km/s, and half by those that live longer than 3.6 ps. These medians follow whichever modes still carry the heat, so more scattering can raise them.", "By frequency, in steps of 50 cm⁻¹ from zero, the shares of the heat are 81, 7, 2, 1, 1, 1 and 1%, with 5% above 350. By branch, counted from the lowest at each wavevector, the first 6 carry 31, 38, 2, 3, 0 and 0%, and the other 78 together 25%.", "These are the 8 modes with the largest shares of the heat on this mesh of 210 wavevectors, each with its number of equivalent wavevectors, its frequency, speed and lifetime, and their joint share: branch 2 at q = (0, 0, 1/5), ×2, 12 cm⁻¹, 1.9 km/s, 9.6 ps, 9.9%; branch 2 at q = (1/3, 0, 0), ×2, 13 cm⁻¹, 2.0 km/s, 8.1 ps, 8.5%; branch 1 at q = (1/3, 0, 0), ×2, 10 cm⁻¹, 1.5 km/s, 12 ps, 7.8%; branch 2 at q = (0, 1/7, 0), ×2, 12 cm⁻¹, 1.7 km/s, 6.7 ps, 5.8%; branch 2 at q = (0, 1/7, 1/5), ×4, 16 cm⁻¹, 1.5 km/s, 4.5 ps, 5.2%; branch 1 at q = (0, 0, 1/5), ×2, 10 cm⁻¹, 1.5 km/s, 6.5 ps, 4.0%; branch 1 at q = (0, 1/7, 0), ×2, 11 cm⁻¹, 1.4 km/s, 5.9 ps, 3.9%; branch 1 at q = (1/3, 1/7, 0), ×4, 15 cm⁻¹, 1.4 km/s, 3.6 ps, 3.6%. The modes nearest Γ also stand for the longer waves that the mesh misses, so their shares, and those of the lowest frequencies, depend on the mesh. The four-phonon rates are sampled at random, so the lifetime and share of a mode that is scattered mostly that way can be far off.", "It would be 13% higher without four-phonon scattering, the same with one isotope of each element, and the same by relaxation times, which treat every collision as resisting the flow. Tunnelling between modes gives 86% of it, or 0.25 W/(m K), which is left out of the shares of the heat above. Our own correction for the longest sound waves, which phono3py's mesh samples poorly, gives 3% of the conductivity. In grains of 100 nm, whose walls scatter every phonon, it is 0.29 W/(m K), or 100% as much. That includes 0.25 W/(m K) of tunnelling, which was calculated again with the walls' scattering added to the modes' widths. Of the heat in those grains, tunnelling aside, half is carried below 16 cm⁻¹ and nine tenths below 135, and the lowest three branches carry 68%. With tunnelling, the conductivity within such a grain is 0.30 W/(m K) along a, 0.27 along b and 0.29 along c. Tunnelling isn't calculated again for the mean values without four-phonon scattering and with one isotope of each element, but is held at 0.25 W/(m K).", "By the fitted force constants, the lowest optical mode at Γ is 24 cm⁻¹, with 82% of its kinetic energy on Ag (35% on Ag2 and 34% on Ag1); and the lowest mode of the waves that double the cell, at q = (0, 0, 1/2), is 20 cm⁻¹, with 71% of its kinetic energy on Ag (27% on Ag2 and 26% on Ag1) and 14% on S. Under 40 cm⁻¹ the fit can be off by tens of cm⁻¹, and can hide a weak instability. A mode can be low because its atoms are heavy, so these shares needn't show which atom is held most loosely.", "At 600 K its phonons are strongly damped. Heat then also shifts their frequencies, which is left out, and can change the value by a third or more.", "A separate calculation of its harmonic spectrum, by frozen waves, found no imaginary mode at its own wavevectors."]}, "run_times": {"this_property": ["Drawing of randomly displaced supercells: 4 s on 4 vCPUs (Intel Xeon).", "r²SCAN single point, 146 runs: from 12 s (84 atoms, 4 k-points) to 1.9 min (140 atoms, 2×2×2 k-mesh) on 16 vCPUs, summing to 81 min.", "r²SCAN DFPT permittivity and Born charges with their ground state (28 atoms, 45 k-points, 144-point k-mesh for the density and further k-points of its own for the field's response): 9.7 min on 16 vCPUs (AMD EPYC).", "phono3py and FourPhonon, phonon Boltzmann transport with three-phonon scattering and randomly sampled four-phonon processes, after a fit of force constants to given forces (28 atoms, 210 three-phonon q-points): 23 min on 32 vCPUs (Intel Xeon).", "Together these used 36 vCPU-hours."]}}